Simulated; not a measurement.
{"formula": "La3NbO4Se2F2", "space_group": "Pnma", "property": "spin–orbit splittings at the band edges", "method": {"name": "r²SCAN with spin–orbit coupling", "program": "dft", "known_error": "In our tests on 11 semiconductors with no atom heavier than tellurium, r²SCAN's split-off energies were typically 5% under the measured ones (in Carrier and Wei, arXiv:cond-mat/0403409), while its gaps are usually too narrow, and its spin splittings have had only one test against measurement (Sakano et al., arXiv:1205.3005)."}, "notes": ["The bands, and so the gap, were made self-consistent with spin–orbit coupling, with no atom moved.", "The crystal has an inversion, which with time reversal keeps every level twofold, so no band's spins are split.", "The remaining notes are on the crystal's structure and ground state.", "The gap in r²SCAN is typically 20 to 30% too narrow, by our tests."], "values": {"r²SCAN_gap_without_the_coupling_eV": 2.0, "r²SCAN_gap_with_the_coupling_eV": 1.94, "valence_top_at": "Γ", "conduction_bottom_at": "Γ", "valence_spin_splitting_meV": 0, "valence_spin_splitting_coefficient_α_eV_Å": 0, "conduction_spin_splitting_meV": 0, "conduction_spin_splitting_coefficient_α_eV_Å": 0}, "structure": {"cell": {"a": 11.357, "b": 4.006, "c": 18.173}, "sites": [["La", "4c", 0.004, 0.25, 0.1067], ["La", "4c", 0.0656, 0.25, 0.6987], ["La", "4c", 0.2938, 0.25, 0.9679], ["Nb", "4c", 0.1938, 0.25, 0.3046], ["O", "4c", 0.0547, 0.25, 0.2458], ["O", "4c", 0.282, 0.25, 0.3999], ["O", "4c", 0.3153, 0.25, 0.2398], ["O", "4c", 0.3277, 0.25, 0.8203], ["Se", "4c", 0.007, 0.25, 0.42], ["Se", "4c", 0.2851, 0.25, 0.5915], ["F", "4c", 0.0618, 0.25, 0.8314], ["F", "4c", 0.0692, 0.25, 0.9732]], "relaxed_in": "r²SCAN", "starting_structure": "a calculated one from the Materials Project"}, "ground_state": {"method": "r²SCAN", "program": "dft", "energy_above_hull_meV_per_atom": 0, "magnetic_order": "none"}, "notes_on_the_results": {"notes": ["Without the coupling, neither edge is a threefold level that lies clear of the other bands, so no split-off energy is given."]}, "run_times": {"this_property": ["r²SCAN+SOC single point with band energies (48 atoms, 12 k-points, with a search for the band edges over many further k-points): 2.4 min on 16 vCPUs (AMD EPYC)."]}}